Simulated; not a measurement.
{"formula": "BaBi2O6", "space_group": "P-31m", "property": "point defect", "of": {"defect": "Bi on Ba's site"}, "method": {"name": "HSE06 supercell at one k-point, with the atoms held where r²SCAN left them after a search in PBEsol, and corrected for its size", "program": "VASP 6.6.1, with our DFT code for the band gap and the permittivities, and pydefect 0.10.1 for the correction", "known_error": "This sort of defect wasn't checked systematically, but donors' levels deeper than 0.1 eV were 0.3 eV from measured ones on average, and anion vacancies' 0.5 eV."}, "notes": ["Charges from +3 to +1 were calculated, in a supercell of 54 atoms whose images lie 9.7 Å apart. There, at one mean-value k-point, away from Γ, VASP relaxed nine defect structures with PBEsol, and then, with r²SCAN, the best at each charge that the defect held. A relaxation stops, often at its first step in the second functional, once it is predicted to gain under 4 meV more in the first or 8 meV in the second, and that gain is counted. One that runs out of steps may have up to 50 meV left. The size correction (after Kumagai and Oba) uses a static permittivity of 8.3 to 13.0 by axis.", "Only the nearest neighbours are listed, so longer bonds may be left out.", "In such a compound of Bi, HSE06's gap may be too wide as well as too narrow, and the levels' depths err with it.", "The remaining notes are on the crystal's structure and ground state.", "The gap in r²SCAN is typically 20 to 30% too narrow, by our tests."], "caution": "Some of these results are doubtful; see the notes after them.", "values": {"host_band_gap_eV": 2.82, "stable_charges": [1, 0], "further_charges_may_be_stable": true, "transition_levels": [{"charges": "+1/0", "above_valence_band_eV": null, "below_conduction_band_eV": null}]}, "structure": {"cell": {"a": 5.606, "c": 5.779}, "sites": [["Ba", "1a", 0, 0, 0], ["Bi", "2d", "1/3", "2/3", 0.5], ["O", "6k", 0.3805, 0, 0.295]], "relaxed_in": "r²SCAN", "starting_structure": "a calculated one, made by putting other elements into a structure from the Materials Project or the Crystallography Open Database and relaxing it with the learned potential PET-OMat"}, "ground_state": {"method": "r²SCAN", "program": "our DFT code", "energy_above_hull_meV_per_atom": 0, "magnetic_order": "none"}, "notes_on_the_results": {"notes": ["VASP then ran HSE06 on three of the defect's structures and on the perfect cell, with the atoms held. Those are the states that were stable in r²SCAN or might become so, and the hybrid hasn't tested any other charge. The valence-band top is the perfect cell's highest level, moved by r²SCAN's step from its k-point to the true top, and the gap of 2.8 eV is HSE06's by our DFT code. These values leave out spin–orbit coupling, which widens the ground state's gap by 0.03 eV.", "A carrier is widely spread in the hybrid. In so small a cell its exchange with itself and the size correction then make its level too deep, so that isn't settled.", "A charge of +2 or +3 isn't counted, since its last carriers are probably the band's own, which only so small a cell holds near the defect.", "As the Fermi level rises through the gap, the defect's charge seems to go from +3 to +2, then +1, then 0. (+3/+2) isn't settled, and came out 0.09 eV above the valence-band top and 2.72 eV below the conduction-band bottom. (+2/+1) isn't settled, and came out 0.26 eV above the valence-band top and 2.56 eV below the conduction-band bottom. (+1/0) isn't settled: at a charge of 0, the search for a trapped electron found only one that has at most a quarter of its orbital on any one atom, and whose depth this method can't give. Such a carrier can still be a small polaron that one atom shares with its neighbours. By r²SCAN or r²SCAN+rVV10, with the self-interaction taken out, most that we examined had over two thirds of their orbital on seven atoms. It isn't known whether the defect can turn negative.", "Counting from the valence-band top, the study from r²SCAN's energies, in the same gap, has (+1/0) not settled.", "At a charge of +3, it has 6 O at 2.41 to 2.45 Å, where Ba had 6 O at 2.73 Å. At a charge of +2, with one unpaired electron and 69% of the atoms' spin on eight O, it has 6 O at 2.48 to 2.52 Å, where Ba had 6 O at 2.73 Å. At a charge of +1, it has 6 O at 2.50 to 2.55 Å, where Ba had 6 O at 2.73 Å.", "At a charge of +3 and +2 a carrier has a wide orbital, which in so small a cell gains up to 0.14 eV too much by exchange with itself, so it may be bound that much less.", "That near the valence-band top, and at so high a charge, (+3/+2) and (+2/+1) may not lie in the gap at all, given the error of the correction for the cell's size.", "The remaining notes are on the crystal's structure and ground state.", "Learned potentials relaxed some other structures of this formula and put them higher, and DFT didn't calculate them, so one may still be lower."]}, "run_times": {"this_property": ["Our DFT code, HSE06 single point with band energies (9 atoms, 4×4×4 k-mesh, bands at 2 k-points): 25 s on 16 vCPUs (AMD EPYC).", "Our DFT code, r²SCAN single point with band energies (9 atoms, 5×5×5 k-mesh, bands at 4 k-points): 10 s on 4 vCPUs (AMD EPYC).", "Our DFT code, r²SCAN DFPT Γ-point phonons, permittivity and Born charges with their ground state (9 atoms, 5×5×5 k-mesh, further k-points of its own for the field's response): 27 s on 16 vCPUs (AMD EPYC).", "pydefect, finite-size charge corrections, 19 runs: 2 to 4 s each on 4 vCPUs, summing to 41 s.", "Its runs, timed or not, include those on the perfect crystal, and the semilocal search for the defect's structures."]}}